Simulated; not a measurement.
{"series": "A free film of α-PbO₂-type (Pbcn) TiO2 with (110) faces, at its crystal's own lattice, bare", "what_changes": "the thickness", "about": "These values are gathered from the members' own records, and the series may have further members that aren't given here. A pair of members is compared in the methods that have both. The methods disagree on it if two put it in opposite orders, each by more than any stated margin, and it's otherwise too close to tell if one is within that margin. Signs are counted likewise. A percentage is null where the mean size is within the margin. Agreement between methods doesn't show that they're right.", "quantities": [{"quantity": "the mean surface energy of its two faces, in J/m²", "methods_and_checks": ["Single points, in VASP unless another code is named, on r²SCAN+rVV10 structures that the learned potential PET-MAD searched, at 0 K with static nuclei. One-shot HSE06 is HSE06's energy and levels on r²SCAN+rVV10's orbitals, without self-consistency. r²SCAN+rVV10's bare surface energies, as means over Wulff shapes, against 17 measured on oxides, nearly all by calorimetry on powders: 28% off on average (our mark is 25%), and 7 are too large in size; the changes between them are 79% off (mark 50%), and 37 of 49 go the right way. This missed our marks. The measurements disagree too: monoclinic ZrO2 has 3.45 J/m² by its heat of solution (Radha et al., 2009), and 1.93 by that of adsorbing water (Drazin and Castro, 2015). r²SCAN+rVV10's shifts of the outer atoms, against 18 from diffraction on TiO2, Al2O3, MgO and ZnO: 64% off on average (our mark is 40%), and 12 are too large in size; 16 of 18 have the right sign. This missed our marks. A search with twice the effort, from another seed, found a lower form, by over 0.02 J/m², in 0 of 40 bare films that keep their phase. The largest gain was 0.00 J/m², or 0% of their mean surface energy. The records give the forms so found, but a film with no such start may have missed as much."], "members": [{"member": "2 layers", "r²SCAN+rVV10": 1.226, "r²SCAN": 1.008, "PBEsol": 0.869, "LDA": 1.04, "one-shot HSE06": 0.836, "HSE06": 0.844}, {"member": "3 layers", "r²SCAN+rVV10": 1.349, "r²SCAN": 1.128, "PBEsol": 0.982, "LDA": 1.146, "one-shot HSE06": 0.956}, {"member": "4 layers", "r²SCAN+rVV10": 1.393, "r²SCAN": 1.171, "PBEsol": 1.025, "LDA": 1.188, "one-shot HSE06": 1.001}, {"member": "5 layers", "r²SCAN+rVV10": 1.405, "r²SCAN": 1.183, "PBEsol": 1.037, "LDA": 1.197, "one-shot HSE06": 1.014}, {"member": "6 layers", "r²SCAN+rVV10": 1.408, "r²SCAN": 1.186, "PBEsol": 1.04, "LDA": 1.201, "one-shot HSE06": 1.017}], "agreement": {"margin": 0.02, "all methods": {"on_each_member's_sign": {"agree": 5, "disagree": 0}, "on_each_pair's_order": {"agree": 7, "disagree": 0, "too_close_to_tell": 3}}, "r²SCAN against r²SCAN+rVV10": {"on_each_member's_sign": {"agree": 5, "disagree": 0}, "on_each_pair's_order": {"agree": 7, "disagree": 0, "too_close_to_tell": 3}, "mean_difference": -0.221, "mean_absolute_difference_as_percent_of_the_mean_size": 16.3, "mean_absolute_difference_in_changes_between_members_as_percent_of_their_mean_size": 2.1}, "PBEsol against r²SCAN+rVV10": {"on_each_member's_sign": {"agree": 5, "disagree": 0}, "on_each_pair's_order": {"agree": 7, "disagree": 0, "too_close_to_tell": 3}, "mean_difference": -0.366, "mean_absolute_difference_as_percent_of_the_mean_size": 27.0, "mean_absolute_difference_in_changes_between_members_as_percent_of_their_mean_size": 5.5}, "LDA against r²SCAN+rVV10": {"on_each_member's_sign": {"agree": 5, "disagree": 0}, "on_each_pair's_order": {"agree": 7, "disagree": 0, "too_close_to_tell": 3}, "mean_difference": -0.202, "mean_absolute_difference_as_percent_of_the_mean_size": 14.9, "mean_absolute_difference_in_changes_between_members_as_percent_of_their_mean_size": 11.4}, "one-shot HSE06 against r²SCAN+rVV10": {"on_each_member's_sign": {"agree": 5, "disagree": 0}, "on_each_pair's_order": {"agree": 7, "disagree": 0, "too_close_to_tell": 3}, "mean_difference": -0.391, "mean_absolute_difference_as_percent_of_the_mean_size": 28.9, "mean_absolute_difference_in_changes_between_members_as_percent_of_their_mean_size": 1.7}}}, {"quantity": "the film's energy over the compound's usual crystal, in meV per cation", "methods_and_checks": ["Single points, in VASP unless another code is named, on r²SCAN+rVV10 structures that the learned potential PET-MAD searched, at 0 K with static nuclei. One-shot HSE06 is HSE06's energy and levels on r²SCAN+rVV10's orbitals, without self-consistency. r²SCAN+rVV10's bare surface energies, as means over Wulff shapes, against 17 measured on oxides, nearly all by calorimetry on powders: 28% off on average (our mark is 25%), and 7 are too large in size; the changes between them are 79% off (mark 50%), and 37 of 49 go the right way. This missed our marks. The measurements disagree too: monoclinic ZrO2 has 3.45 J/m² by its heat of solution (Radha et al., 2009), and 1.93 by that of adsorbing water (Drazin and Castro, 2015). r²SCAN+rVV10's shifts of the outer atoms, against 18 from diffraction on TiO2, Al2O3, MgO and ZnO: 64% off on average (our mark is 40%), and 12 are too large in size; 16 of 18 have the right sign. This missed our marks. A search with twice the effort, from another seed, found a lower form, by over 0.02 J/m², in 0 of 40 bare films that keep their phase. The largest gain was 0.00 J/m², or 0% of their mean surface energy. The records give the forms so found, but a film with no such start may have missed as much."], "members": [{"member": "2 layers", "r²SCAN+rVV10": 639.2, "r²SCAN": 528.2, "PBEsol": 448.9, "LDA": 536.7, "one-shot HSE06": 445.5, "HSE06": 451.6}, {"member": "3 layers", "r²SCAN+rVV10": 461.9, "r²SCAN": 388.9, "PBEsol": 332.7, "LDA": 386.6, "one-shot HSE06": 337.6}, {"member": "4 layers", "r²SCAN+rVV10": 351.7, "r²SCAN": 298.5, "PBEsol": 255.5, "LDA": 294.5, "one-shot HSE06": 263.1}, {"member": "5 layers", "r²SCAN+rVV10": 278.7, "r²SCAN": 237.6, "PBEsol": 202.5, "LDA": 231.9, "one-shot HSE06": 211.6}, {"member": "6 layers", "r²SCAN+rVV10": 228.3, "r²SCAN": 195.2, "PBEsol": 165.4, "LDA": 189.2, "one-shot HSE06": 175.4}], "agreement": {"margin": 3.0, "all methods": {"on_each_member's_sign": {"agree": 5, "disagree": 0}, "on_each_pair's_order": {"agree": 10, "disagree": 0}}, "r²SCAN against r²SCAN+rVV10": {"on_each_member's_sign": {"agree": 5, "disagree": 0}, "on_each_pair's_order": {"agree": 10, "disagree": 0}, "mean_difference": -62.3, "mean_absolute_difference_as_percent_of_the_mean_size": 15.9, "mean_absolute_difference_in_changes_between_members_as_percent_of_their_mean_size": 18.7}, "PBEsol against r²SCAN+rVV10": {"on_each_member's_sign": {"agree": 5, "disagree": 0}, "on_each_pair's_order": {"agree": 10, "disagree": 0}, "mean_difference": -111.0, "mean_absolute_difference_as_percent_of_the_mean_size": 28.3, "mean_absolute_difference_in_changes_between_members_as_percent_of_their_mean_size": 30.6}, "LDA against r²SCAN+rVV10": {"on_each_member's_sign": {"agree": 5, "disagree": 0}, "on_each_pair's_order": {"agree": 10, "disagree": 0}, "mean_difference": -64.2, "mean_absolute_difference_as_percent_of_the_mean_size": 16.4, "mean_absolute_difference_in_changes_between_members_as_percent_of_their_mean_size": 15.5}, "one-shot HSE06 against r²SCAN+rVV10": {"on_each_member's_sign": {"agree": 5, "disagree": 0}, "on_each_pair's_order": {"agree": 10, "disagree": 0}, "mean_difference": -105.0, "mean_absolute_difference_as_percent_of_the_mean_size": 26.9, "mean_absolute_difference_in_changes_between_members_as_percent_of_their_mean_size": 33.7}}}, {"quantity": "the film's gap, in eV", "methods_and_checks": ["Single points, in VASP unless another code is named, on r²SCAN+rVV10 structures that the learned potential PET-MAD searched, at 0 K with static nuclei. One-shot HSE06 is HSE06's energy and levels on r²SCAN+rVV10's orbitals, without self-consistency. The crystals' ionisation energies in HSE06, one-shot or self-consistent, against 9 from photoemission on oxides and GaN: 7% off on average (our mark is 10%), and 3 are too large in size; the changes between them are 71% off (mark 50%), and 24 of 27 go the right way. This missed our marks. A search with twice the effort, from another seed, found a lower form, by over 0.02 J/m², in 0 of 40 bare films that keep their phase. The largest gain was 0.00 J/m², or 0% of their mean surface energy. The records give the forms so found, but a film with no such start may have missed as much. One-shot gaps are wider than self-consistent ones by 10% in TiO2, 32% in CeO2, and within 5% of them in our other compounds that had both."], "members": [{"member": "2 layers", "r²SCAN+rVV10": 3.29, "one-shot HSE06": 4.87, "HSE06": 4.5}, {"member": "3 layers", "r²SCAN+rVV10": 3.04, "one-shot HSE06": 4.63}, {"member": "4 layers", "r²SCAN+rVV10": 2.99, "one-shot HSE06": 4.55}, {"member": "5 layers", "r²SCAN+rVV10": 3.02, "one-shot HSE06": 4.58}, {"member": "6 layers", "r²SCAN+rVV10": 3.05, "one-shot HSE06": 4.61}], "agreement": {"margin": 0.05, "all methods": {"on_each_member's_sign": {"agree": 5, "disagree": 0}, "on_each_pair's_order": {"agree": 5, "disagree": 0, "too_close_to_tell": 5}}, "one-shot HSE06 against r²SCAN+rVV10": {"on_each_member's_sign": {"agree": 5, "disagree": 0}, "on_each_pair's_order": {"agree": 5, "disagree": 0, "too_close_to_tell": 5}, "mean_difference": 1.57, "mean_absolute_difference_as_percent_of_the_mean_size": 51.0, "mean_absolute_difference_in_changes_between_members_as_percent_of_their_mean_size": 12.7}}}, {"quantity": "the crystal's ionisation energy through the film's faces, as their mean, in eV", "methods_and_checks": ["Single points, in VASP unless another code is named, on r²SCAN+rVV10 structures that the learned potential PET-MAD searched, at 0 K with static nuclei. One-shot HSE06 is HSE06's energy and levels on r²SCAN+rVV10's orbitals, without self-consistency. The crystals' ionisation energies in HSE06, one-shot or self-consistent, against 9 from photoemission on oxides and GaN: 7% off on average (our mark is 10%), and 3 are too large in size; the changes between them are 71% off (mark 50%), and 24 of 27 go the right way. This missed our marks. A search with twice the effort, from another seed, found a lower form, by over 0.02 J/m², in 0 of 40 bare films that keep their phase. The largest gain was 0.00 J/m², or 0% of their mean surface energy. The records give the forms so found, but a film with no such start may have missed as much. One-shot gaps are wider than self-consistent ones by 10% in TiO2, 32% in CeO2, and within 5% of them in our other compounds that had both."], "members": [{"member": "2 layers", "r²SCAN+rVV10": 7.28, "one-shot HSE06": 7.94, "HSE06": 7.93}, {"member": "3 layers", "r²SCAN+rVV10": 7.51, "one-shot HSE06": 8.17}, {"member": "4 layers", "r²SCAN+rVV10": 7.5, "one-shot HSE06": 8.16}, {"member": "5 layers", "r²SCAN+rVV10": 7.52, "one-shot HSE06": 8.19}, {"member": "6 layers", "r²SCAN+rVV10": 7.51, "one-shot HSE06": 8.18}], "agreement": {"margin": 0.05, "all methods": {"on_each_member's_sign": {"agree": 5, "disagree": 0}, "on_each_pair's_order": {"agree": 4, "disagree": 0, "too_close_to_tell": 6}}, "one-shot HSE06 against r²SCAN+rVV10": {"on_each_member's_sign": {"agree": 5, "disagree": 0}, "on_each_pair's_order": {"agree": 4, "disagree": 0, "too_close_to_tell": 6}, "mean_difference": 0.664, "mean_absolute_difference_as_percent_of_the_mean_size": 8.9, "mean_absolute_difference_in_changes_between_members_as_percent_of_their_mean_size": 6.1}}}, {"quantity": "the mean surface stress, in N/m", "methods_and_checks": ["Single points, in VASP unless another code is named, on r²SCAN+rVV10 structures that the learned potential PET-MAD searched, at 0 K with static nuclei. One-shot HSE06 is HSE06's energy and levels on r²SCAN+rVV10's orbitals, without self-consistency. It hasn't been checked against measurements. A search with twice the effort, from another seed, found a lower form, by over 0.02 J/m², in 0 of 40 bare films that keep their phase. The largest gain was 0.00 J/m², or 0% of their mean surface energy. The records give the forms so found, but a film with no such start may have missed as much."], "members": [{"member": "2 layers", "r²SCAN+rVV10": -3.35}, {"member": "3 layers", "r²SCAN+rVV10": -3.71}, {"member": "4 layers", "r²SCAN+rVV10": -3.58}, {"member": "5 layers", "r²SCAN+rVV10": -3.58}, {"member": "6 layers", "r²SCAN+rVV10": -3.52}]}]}